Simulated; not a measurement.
{"formula": "Ag2NiGeS4", "space_group": "P1", "property": "lattice thermal conductivity", "of": {"temperature_K": 600}, "method": {"name": "the phonons' Boltzmann equation with three-phonon, four-phonon and isotope scattering but none by spins, and wave-like tunnelling between branches, on forces from r²SCAN", "program": "The DFT code, phono3py 4.13 and FourPhonon 1.3, with our own scripts for the force constants", "known_error": "In our tests near 300 K, some in PBEsol, crystals that were too anharmonic for this method or had imaginary modes came out at 0.3 to 4 times the measured value."}, "notes": ["The crystal is taken as perfectly ordered, and any mixing of its elements on one kind of site, as in a solid solution, would usually lower the conductivity, and greatly if their masses differ widely.", "The forces are those of the antiferromagnetic state that was calculated, at 0 K. Heat that the spins carry is left out, and so is their scattering of phonons. That scattering would lower the lattice's part, above all where the spins are disordered. In our test at 300 K, MnF₂, MnO and MnTe, and NiO and Fe₂O₃ with a U, came out at 0.7 to 1.4 times their measured conductivities, but Cr₂O₃ at 3.4 times.", "An element's sites are numbered in the order in which the structure lists them.", "Wavevectors q are in the reciprocal axes of the conventional cell.", "The remaining notes are on the crystal's structure and ground state.", "r²SCAN can choose the wrong magnetic order, or give one to a crystal that really has none."], "caution": "Some of these results are doubtful; see the notes after them.", "values": {"conductivity_W_per_m_K": null}, "structure": {"cell": {"a": 5.57, "b": 5.733, "c": 6.434, "alpha": 65.39, "beta": 65.17, "gamma": 89}, "sites": [["Ag", "1a", 0, 0, 0], ["Ag", "1a", 0.2434, 0.7307, 0.5095], ["Ni", "1a", 0.4709, 0.5103, 0.0043], ["Ge", "1a", 0.7534, 0.2592, 0.4972], ["S", "1a", 0.129, 0.1624, 0.2597], ["S", "1a", 0.4332, 0.8983, 0.7351], ["S", "1a", 0.6402, 0.5928, 0.2361], ["S", "1a", 0.8236, 0.3782, 0.7605]], "relaxed_in": "r²SCAN", "starting_structure": "a calculated one from the Alexandria database"}, "ground_state": {"method": "r²SCAN", "program": "dft", "energy_above_hull_meV_per_atom": 16, "magnetic_order": "antiferromagnetic"}, "notes_on_the_results": {"notes": ["The conductivity isn't settled, since in displacements as large as thermal motion's at 600 K the cubic forces are 33.1% of the harmonic ones, and we trust force constants of the lattice at rest only up to 30%. The fitted force constants give no imaginary phonon.", "Its phonons' widths are on average 12.8% of their frequencies, where we trust this perturbation theory only up to 8%. The solution itself came to 0.44 W/(m K), as a mean over directions. That and the figures below may be far off, and count as no values. In our tests, crystals that were too anharmonic mostly came out at 0.4 to 0.9 times their measured conductivities, but CuI at 4 times. The force constants were fitted to the forces in 142 randomly displaced supercells, with Born charges found by perturbation theory with PBEsol+U, on the crystal as relaxed in that, with a U of 6.2 eV on Ni.", "By direction, the solution came to 0.41 W/(m K) along a, 0.46 along b and 0.43 along c, and its principal values are 0.40, 0.44 and 0.47. The lowest lies 17° from a.", "The heat capacity is 1.94 MJ/(m³ K). In displacements as large as classical thermal motion's, the cubic forces are 33% of the harmonic ones. The strongest bonds set that figure, which says little of a loosely held atom. Over all the modes, most of which carry little heat, the phonons' widths are on average 12.8% of their frequencies. Four-phonon collisions make 35% of the scattering of those that carry the heat.", "Half of the heat is carried by phonons below 28 cm⁻¹, and nine tenths below 118, in a spectrum that reaches 386 and whose widest gap runs from 243 to 265. Half is carried by free paths of over 3.4 nm, in modes that hold 0.70% of the heat capacity. Half is carried by phonons that are faster than 1.7 km/s, and half by those that live longer than 1.9 ps. These medians follow whichever modes still carry the heat, so more scattering can raise them.", "By frequency, in steps of 20 cm⁻¹ from zero, the shares of the heat are 29, 35, 14, 5, 2, 5, 2, 2, 1 and 0%, with 5% above 200. By branch, counted from the lowest at each wavevector, the first 6 carry 26, 28, 13, 4, 7 and 4%, and the other 18 together 18%.", "These are the 8 modes with the largest shares of the heat on this mesh of 1,331 wavevectors, each with its number of equivalent wavevectors, its frequency, speed and lifetime, and their joint share: branch 2 at q = (0, 1/11, 1/11), ×2, 15 cm⁻¹, 2.5 km/s, 15 ps, 3.0%; branch 3 at q = (0, 0, 1/11), ×2, 23 cm⁻¹, 3.7 km/s, 7.1 ps, 2.9%; branch 2 at q = (1/11, 0, 1/11), ×2, 15 cm⁻¹, 2.3 km/s, 12 ps, 2.1%; branch 3 at q = (0, 1/11, 1/11), ×2, 27 cm⁻¹, 4.0 km/s, 4.0 ps, 2.0%; branch 1 at q = (0, 1/11, 0), ×2, 9 cm⁻¹, 2.0 km/s, 14 ps, 1.9%; branch 2 at q = (1/11, 0, 0), ×2, 15 cm⁻¹, 2.2 km/s, 12 ps, 1.8%; branch 1 at q = (0, 1/11, 1/11), ×2, 10 cm⁻¹, 1.9 km/s, 14 ps, 1.6%; branch 3 at q = (1/11, 0, 0), ×2, 25 cm⁻¹, 3.7 km/s, 3.2 ps, 1.4%. The modes nearest Γ also stand for the longer waves that the mesh misses, so their shares, and those of the lowest frequencies, depend on the mesh. The four-phonon rates are sampled at random, so the lifetime and share of a mode that is scattered mostly that way can be far off.", "It would be 34% higher without four-phonon scattering, the same with one isotope of each element, and the same by relaxation times, which treat every collision as resisting the flow. Tunnelling between modes gives 51% of it, or 0.23 W/(m K), which is left out of the shares of the heat above. Our own correction for the longest sound waves, which phono3py's mesh samples poorly, gives 7% of the conductivity. In grains of 100 nm, whose walls scatter every phonon, it is 0.42 W/(m K), or 95% as much. That includes 0.23 W/(m K) of tunnelling, which was calculated again with the walls' scattering added to the modes' widths. Of the heat in those grains, tunnelling aside, half is carried below 31 cm⁻¹ and nine tenths below 121, and the lowest three branches carry 64%. With tunnelling, the conductivity within such a grain is 0.39 W/(m K) along a, 0.44 along b and 0.41 along c. Tunnelling isn't calculated again for the mean values without four-phonon scattering and with one isotope of each element, but is held at 0.23 W/(m K).", "By the fitted force constants, the lowest optical mode at Γ is 35 cm⁻¹, with 81% of its kinetic energy on Ag (45% on Ag2 and 36% on Ag1) and 14% on S; and the lowest mode of the waves that double the cell, at q = (1/2, 0, 1/2), is 27 cm⁻¹, with 73% of its kinetic energy on Ag (42% on Ag1 and 31% on Ag2) and 18% on S. Under 40 cm⁻¹ the fit can be off by tens of cm⁻¹, and can hide a weak instability. A mode can be low because its atoms are heavy, so these shares needn't show which atom is held most loosely.", "At 600 K its phonons are strongly damped. Heat then also shifts their frequencies, which is left out, and can change the value by a third or more.", "A separate calculation of its harmonic spectrum, by frozen waves, found no imaginary mode at its own wavevectors.", "The remaining notes are on the crystal's structure and ground state.", "The crystal's relaxation began in space group I-4 with 8 atoms in the primitive cell, and didn't keep that symmetry.", "Without a U, the gap in r²SCAN of a compound with moments on an open d shell can be several times too narrow."]}, "run_times": {"this_property": ["Drawing of randomly displaced supercells: 3 s on 4 vCPUs (Intel Xeon).", "r²SCAN single point, 146 runs (spin-polarised): from 32 s (48 atoms, 16 k-points) to 6.5 min (80 atoms, 48 k-points) on 16 vCPUs, summing to 5.6 h.", "PBEsol+U single point, 4 runs (16 atoms, spin-polarised): from 14 s (18 k-points, light settings) to 31 s (32 k-points) on 4 vCPUs (AMD EPYC), summing to 84 s.", "PBEsol+U single point, 2 runs (16 atoms, spin-polarised): 20 s (144 k-points) and 28 s (140 k-points) on 16 vCPUs.", "PBEsol+U search for the lowest filling of the orbitals, 2 runs (16 atoms, 12 k-points, spin-polarised, light settings): 31 to 33 s each on 4 vCPUs (AMD EPYC).", "PBEsol+U relaxation (16 atoms, 72 k-points, spin-polarised, 7 steps): 59 s on 16 vCPUs (AMD EPYC).", "PBEsol+U single point with band energies, 5 runs (16 atoms, 140 k-points, spin-polarised): from 26 s (bands at 15 k-points) to 90 s (bands at 235 k-points) on 16 vCPUs (AMD EPYC), summing to 4.0 min.", "PBEsol+U DFPT permittivity and Born charges with their ground state (16 atoms, 140 k-points, further k-points of its own for the field's response, spin-polarised): 28 min on 16 vCPUs (AMD EPYC).", "phono3py and FourPhonon, phonon Boltzmann transport with three-phonon scattering and randomly sampled four-phonon processes, after a fit of force constants to given forces (8 atoms, 1,331 three-phonon q-points): 10 min on 16 vCPUs (Intel Xeon).", "Together these used 101 vCPU-hours."]}}